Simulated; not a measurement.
{"title": "A matched pair for the selective deposition of Mo: MoO₂Cl₂, with aniline as the inhibitor, on WC(0001) and on HfO₂", "precursor": "MoO₂Cl₂ [dichlorodioxomolybdenum]", "inhibitor": "aniline", "co-reactant": "H₂ [hydrogen]", "series": ["Selective deposition: MoO₂Cl₂ [dichlorodioxomolybdenum], after aniline, on two surfaces. The first is each member in turn, and the second is amorphous HfO₂ with 6.7 OH per nm²"], "method": "Plane-wave PAW DFT, on periodic slabs. Learned potentials quenched any glass and proposed the poses and paths, and r²SCAN+rVV10 refined the lowest, so it gives the structures, bond lengths and charges. The other functionals' energies are single points on those structures, with hybrids only where the slab has a gap. A lower pose or path may exist, and only a few sorts of first reaction were searched. On a layer those were up to three sorts at what is left of the surface, and one attack on the inhibitor.", "known_errors": "Such calculations failed our test of whether they predict a measured selectivity. A kinetic rule, which we fixed beforehand, turned their energies into a call of growth on one surface, on the other, or with no selectivity. It was right for 22 of 50 published cases (44%), where always saying “no selectivity” is right for 25. Of the 25 selective cases it got 6 and had 3 backwards, and it called 9 of the other 25 selective. Where all the functionals agreed it was right for 19 of 38. On 24 further cases it got 11, as does that same guess. This tests the slabs, the energies and that rule together, and says nothing of any one energy's accuracy. The simpler comparisons of rates that are given here weren't tested themselves, and neither they nor the methods' agreement should be read as a forecast of whether or where a film grows. Each surface is one small, ideal patch, which is taken to stay as it is. A rate is that of the most reactive site that was found, however scarce, so a face with few such sites can seem as reactive as one with many. Steps, grain boundaries, dirt, later reactions, the precursor's decomposition in the gas and the growth of nuclei are left out, so a ratio of first steps' rates isn't a film's selectivity. This method's transition states missed our check against measurements: r²SCAN+rVV10 put 18 of 19, mostly of small molecules on silicon and metals, lower against the gas than experiments do, and was off by 0.38 eV on average (76% of their mean size, or 3.7 decades in a rate at 250 °C), and rev-vdW-DF2 by 0.30 eV (59%). A second check judged r²SCAN+rVV10's mean errors by pass marks that we fixed beforehand. Its measurements are mostly of small molecules, and its desorptions mostly of weakly bound ones, near 200 K. The 55 free-energy barriers to desorption from metals were 22% off, mostly too high, which passes, but is no better than guessing one value for all (rev-vdW-DF2 was 30% off, mostly too low, and misses). Without Au and Ag r²SCAN+rVV10's error is 32%, which would miss. The 31 on bare oxides and graphite were 18% off, which passes (rev-vdW-DF2 was 29% off, and misses). The 20 prefactors of desorption were 1.5 decades off, mostly too high, which only just passes, but is no better than guessing one value for all. The 16 free-energy barriers to a first reaction on metals were 26% off, mostly too low, which misses (rev-vdW-DF2 was 26% off, mostly too low, and misses). The 14 free-energy barriers to a layer's decomposition on metals were 51% off, mostly too high, which misses, and is no better than guessing one value for all (rev-vdW-DF2 was 50% off, and misses). The worst was four times too high, in a perfect layer that left its fragments no free site, and 3 more layers gave no value. The 10 chances that a precursor reacts at a collision were 4.2 decades off, too high in 8, which misses, and is no better than guessing one value for all (rev-vdW-DF2 was 4.0 decades off, too high in 8, and misses). About half of those references are our estimates from the dose that saturates a face, whereas the calculation is for its best site. The 12 chances that H₂ or CH₄ reacts at a collision with a metal were 1.6 decades off, too high in 12, which passes (rev-vdW-DF2 was 1.0 decades off, too high in 10, and passes). The 43 full layers' densities were 27% off, which misses. On metals the outcome was right for 42 of 43 molecules that react on heating, and 18 of 27 that leave whole, which misses. Another 5 of its slowest cases hadn't ended. No rate was checked for a precursor of Mo, Ru or Hf, on a native oxide, or for any precursor on a layer.", "definitions": "Energies are electronic ones, in eV, with no zero-point term. A binding energy, a top and a reaction energy count from the surface and the molecule apart, and are negative where they lie lower. A reaction's top is its highest saddle, or what stands in for one, and its products may lie higher still. Its barrier is that top above the whole molecule's bound state, as it's given. No barrier was searched between that state and the gas or a path's start, so the desorption barrier is taken as the binding's size. A reaction's values are those of the site where its path was followed, and its product may lie lower at another. A table of the fastest reaction's rates takes each method's own fastest at each temperature. But on a layer each reaction's way in from the gas was followed too, and gives the top where it's the harder step. A layer's loss counts from the intact layer, with any co-reactant apart. It's that of one of the better-held molecules, so a weaker one may go sooner, and the last ones later. A method that has no value for it is given r²SCAN+rVV10's in the fates. Those and the uptakes are a freshly dosed layer's, before any co-reactant. A star marks what is bound to the surface, and ·H a molecule or ligand that has taken up a hydrogen.", "rates": {"about": "Rates are by transition-state theory, from each named method's energies on r²SCAN+rVV10's structures, with a value for each temperature. The spread is the range of the methods' logarithms. rev-vdW-DF2 and optB88-vdW are close kin, so their agreement shows little. Gases are ideal, with their translation, rigid rotation, symmetry number and spin. Calculated vibrations are r²SCAN+rVV10's harmonic ones, of the whole molecule and of the surface's light atoms that it engages. A small imaginary one counts as real, and any under 50 cm⁻¹ is raised to that. Vibrations from the clean face are r²SCAN+rVV10's harmonic ones for the same sort of state without the inhibitor, so they leave out any entropy that crowding takes. Estimated vibrations come from a rule of ours, which turns a gas's rigid motions into soft vibrations and is fitted to calculated ones, so their prefactors are only typical ones. On 919 calculated states, most of them outside that fit, it misses the free energy's thermal part by 12% on average (about 13-fold in a rate at 280 °C), and by far more with bulky ligands, so it's shifted to match a like calculated state where there is one. Every site is taken to cover 0.2 nm², to match the calculated one, to ignore its neighbours and to trap each molecule that strikes it while it's empty. Desorption follows from that by detailed balance. “At once” marks a constant over kT/h, about 10¹³ s⁻¹, where this theory fails and no spread is given. A reaction's rate is how fast an unreacted site is converted for good, if that were its only reaction. A product can fall back until its by-product leaves, or until a further step uses it up, which is assumed to take a second. Only the time that a site spends unreacted is counted, so a rate can exceed that step's. A reaction with no barrier, whose product lies below the bound molecule, is taken straight from the gas, with no wait as that molecule, so its rate is an upper limit. A layer's group that leaves as a molecule counts as lost only once it's in the gas. An H atom that splits off an arriving molecule on a metal is assumed not to return. The rate includes the wait for a molecule, so it can't exceed the collisions, and methods that all reach that limit may still differ on the barrier. Tunnelling, other conformers and a weakly bound molecule's free gliding are left out, so the spread isn't the whole error. These are single steps on an ideal face, and not rates of growth.", "celsius": [250, 400, 550], "pressures_Pa": {"precursor": 10, "inhibitor": 100, "co-reactant": 100}}, "surfaces": {"WC(0001)": {"is": "bare WC(0001), ending in W", "work_function_eV": {"r²SCAN+rVV10": 5.17}}, "HfO₂": {"is": "amorphous HfO₂ with 6.7 OH per nm²", "note": "This is one patch of 1.2 nm² of one glass, whose sites differ from each other and from other patches'.", "slab's_band_edges_from_the_vacuum_eV": {"r²SCAN+rVV10": {"highest_filled": -5.69, "lowest_empty": -1.4}, "HSE06-D3(BJ)": {"highest_filled": -6.39, "lowest_empty": -1.07}}}}, "precursor_on_the_clean_surfaces": {"WC(0001)": {"cell": "0.88 nm², 84 atoms before the gas, 3×3 k-points and 540 eV", "doubts": ["Some of these results are doubtful; see the notes after them."], "whole_molecule": {"held_by": "4 bonds between its O and the face's W and 1 bond between its Cl and the face's W", "shortest_distances_Å": {"its O to the face's W": 2.0, "its Cl to the face's W": 2.55}, "its_most_stretched_bond": "Mo–O, by 23%", "bader_charge_of_the_bound_molecule_e": -1.72, "binding_energy_eV": {"r²SCAN+rVV10": -4.42, "rev-vdW-DF2": -4.07, "optB88-vdW": -4.09, "spread": "0.35 eV (8%)"}, "vibrations": "calculated", "desorption": {"log10_prefactor_per_second_at_400_C": 17.9, "log10_rate_constant_per_second": {"r²SCAN+rVV10": [-23.5, -14.3, -8.4], "rev-vdW-DF2": [-20.1, -11.6, -6.2], "optB88-vdW": [-20.3, -11.8, -6.4], "spread": [3.4, 2.7, 2.2]}}}, "fastest_reaction_by_r²SCAN+rVV10_at_400_C": {"equation": "MoO₂Cl₂ → MoO₂Cl* + Cl*", "doubts": ["Some of these results are doubtful; see the notes after them."], "sort": "scission of its Mo–Cl bond", "bader_charge_of_the_gas's_atoms_at_its_end_e": -1.72, "reaction_energy_eV": {"r²SCAN+rVV10": -5.43, "rev-vdW-DF2": -5.09, "optB88-vdW": -5.09, "spread": "0.34 eV (6%)"}, "vibrations": "calculated", "notes_on_the_results": {"doubts": ["No barrier was found on the path to its product, so its rate is an upper limit.", "Its reaction energy is that of a lower form of the product, to which no way was calculated."]}}, "other_reactions": [{"equation": "MoO₂Cl₂ → MoOCl* + O* + Cl*, in which further bonds part too", "doubts": ["Some of these results are doubtful; see the notes after them."], "r²SCAN+rVV10": {"reaction_energy_eV": -5.93}, "notes_on_the_results": {"doubts": ["Another proposed path, which might be lower, came to nothing in DFT.", "Bonds other than its own changed too, and the energies include that.", "Its reaction energy is that of a lower form of the product, to which no way was calculated."]}}], "notes_on_the_results": {"doubts": ["The bound molecule has a bond far longer than in the gas (Mo–O, by 23%), so it's only loosely called whole.", "The search for poses also met a reacted state (MoO₂Cl₂ → MoCl* + O* + O* + Cl*) at about -6.6 eV in r²SCAN+rVV10, below the bound molecule and every product on the surface that is given. No path to it is given, so the molecule may be held more firmly than these values and rates suggest.", "The single point of the bound molecule has a force of 0.11 eV/Å, where the run that made its structure had 0.03. That run had no spin, and the single point has moments."]}}, "HfO₂": {"cell": "1.19 nm², 105 atoms before the gas, 1×1 k-points and 540 eV", "doubts": ["Some of these results are doubtful; see the notes after them."], "whole_molecule": {"held_by": "2 bonds between its Mo and the face's O, 1 bond between its O and the face's Hf, 1 hydrogen bond between its Cl and the face's H and 1 hydrogen bond between its O and the face's H", "shortest_distances_Å": {"its Mo to the face's O": 2.07, "its O to the face's Hf": 2.21, "its Cl to the face's H": 2.14}, "its_most_stretched_bond": "Mo–Cl, by 9%", "bader_charge_of_the_bound_molecule_e": -0.22, "binding_energy_eV": {"r²SCAN+rVV10": -1.92, "rev-vdW-DF2": -1.5, "optB88-vdW": -1.7, "HSE06-D3(BJ)": -1.88, "ωB97M-V": -1.86, "spread": "0.42 eV (22%)"}, "vibrations": "calculated", "desorption": {"log10_prefactor_per_second_at_400_C": 18.1, "log10_rate_constant_per_second": {"r²SCAN+rVV10": [0.8, 4.7, 7.1], "rev-vdW-DF2": [4.8, 7.8, 9.7], "optB88-vdW": [3.0, 6.4, 8.5], "HSE06-D3(BJ)": [5.0, 7.4], "ωB97M-V": [1.4, 5.1, 7.5]}}}, "fastest_reaction_by_r²SCAN+rVV10_at_400_C": {"equation": "O–H* + MoO₂Cl₂ → O–MoO₂Cl* + HCl", "doubts": ["Some of these results are doubtful; see the notes after them."], "sort": "exchange of its Cl with the face's O–H", "lengths_at_its_top_Å": {"O–H, parting": 1.37, "H–Cl, forming": 1.44, "Mo–O, forming": 1.89}, "reaction_energy_with_the_by_product_in_the_gas_eV": {"r²SCAN+rVV10": -1.02, "rev-vdW-DF2": -0.77, "optB88-vdW": -0.89, "HSE06-D3(BJ)": -1.1, "ωB97M-V": -1.01, "spread": "0.33 eV (32%)"}, "the_same_with_the_product_settled_to_a_lower_form_which_the_rates_do_not_use_eV": {"r²SCAN+rVV10": -1.22, "rev-vdW-DF2": -0.93, "optB88-vdW": -1.05, "HSE06-D3(BJ)": -1.31, "ωB97M-V": -1.21, "spread": "0.38 eV (31%)"}, "desorption_barrier_of_the_by_product_eV": {"r²SCAN+rVV10": 0.36, "rev-vdW-DF2": 0.33, "optB88-vdW": 0.36, "HSE06-D3(BJ)": 0.38, "ωB97M-V": 0.28, "spread": "0.10 eV (28%)"}, "vibrations": "calculated", "log10_prefactor_per_second_at_400_C": 12.4, "notes_on_the_results": {"doubts": ["An approximate top stands in for its transition state, so its rate is rough.", "Its top is a saddle that a separate search of ours found, and wasn't converged again here."]}}, "other_reactions": [{"equation": "MoO₂Cl₂ → MoO₂Cl* + Cl*", "doubts": ["Some of these results are doubtful; see the notes after them."], "r²SCAN+rVV10": {"reaction_energy_eV": -1.87}, "notes_on_the_results": {"doubts": ["At 400 °C its product mostly falls back.", "One of its bonds parts where no saddle was located, so its saddle is that of another stage.", "Its saddle is very loose, or another motion's."]}}, {"equation": "O–H* + MoO₂Cl₂ → O–MoOCl₂(OH)*", "doubts": ["Some of these results are doubtful; see the notes after them."], "r²SCAN+rVV10": {"reaction_energy_eV": -1.96}, "notes_on_the_results": {"doubts": ["At 400 °C its product mostly falls back.", "Its reaction energy is that of a lower form of the product, to which no way was calculated."]}}], "notes_on_the_results": {"doubts": ["D3's coefficients for Mo switch near these structures, by a step of about 0.09 eV for each such atom, so HSE06-D3(BJ)'s values are less sure."]}}}, "inhibitor_on_the_clean_surfaces": {"WC(0001)": {"cell": "0.88 nm², 84 atoms before the gas, 3×3 k-points and 510 eV", "whole_molecule": {"held_by": "7 bonds between its C and the face's W and 1 bond between its N and the face's W", "shortest_distances_Å": {"its C to the face's W": 2.21, "its N to the face's W": 2.29}, "its_most_stretched_bond": "C–C, by 5%", "bader_charge_of_the_bound_molecule_e": -1.01, "binding_energy_eV": {"r²SCAN+rVV10": -3.31, "rev-vdW-DF2": -3.13, "optB88-vdW": -2.92, "spread": "0.39 eV (12%)"}, "vibrations": "calculated", "desorption": {"log10_prefactor_per_second_at_400_C": 19.1, "log10_rate_constant_per_second": {"r²SCAN+rVV10": [-12.4, -5.4, -0.9], "rev-vdW-DF2": [-10.7, -4.0, 0.2], "optB88-vdW": [-8.6, -2.4, 1.5], "spread": [3.8, 3.0, 2.4]}}}, "fastest_reaction_by_r²SCAN+rVV10_at_400_C": {"equation": "aniline → NHPh* + H*, by N–H scission", "doubts": ["Some of these results are doubtful; see the notes after them."], "sort": "scission of its N–H bond", "lengths_at_its_top_Å": {"N–H, parting": 1.42}, "bader_charge_of_the_gas's_atoms_at_its_end_e": -1.82, "reaction_energy_eV": {"r²SCAN+rVV10": -3.46, "rev-vdW-DF2": -3.25, "optB88-vdW": -3.08, "spread": "0.38 eV (11%)"}, "vibrations": "calculated", "log10_prefactor_per_second_at_400_C": 13.5, "notes_on_the_results": {"doubts": ["By r²SCAN+rVV10 at 400 °C its H could return within a second, so its rate holds only if that H is carried off."]}}, "other_reactions": [{"equation": "aniline → C₆H₆N* + H*, by C–H scission", "doubts": ["Some of these results are doubtful; see the notes after them."], "r²SCAN+rVV10": {"reaction_energy_eV": -3.39}, "notes_on_the_results": {"doubts": ["Its reaction energy is that of a lower form of the product, to which no way was calculated."]}}]}, "HfO₂": {"cell": "1.19 nm², 105 atoms before the gas, 1×1 k-points and 540 eV", "whole_molecule": {"held_by": "1 bond between its N and the face's Hf and 1 hydrogen bond between its H and the face's O", "shortest_distances_Å": {"its N to the face's Hf": 2.45, "its H to the face's O": 1.93}, "bader_charge_of_the_bound_molecule_e": 0.05, "binding_energy_eV": {"r²SCAN+rVV10": -1.4, "rev-vdW-DF2": -1.18, "optB88-vdW": -1.42, "HSE06-D3(BJ)": -1.54, "ωB97M-V": -1.5, "spread": "0.36 eV (26%)"}, "vibrations": "calculated", "desorption": {"log10_prefactor_per_second_at_400_C": 18.1, "log10_rate_constant_per_second": {"r²SCAN+rVV10": [6.0, 8.7, 10.4], "rev-vdW-DF2": [8.1, 10.3, 11.7], "optB88-vdW": [5.8, 8.6, 10.3], "HSE06-D3(BJ)": [4.7, 7.7, 9.6], "ωB97M-V": [5.1, 8.0, 9.8], "spread": [3.4, 2.6, 2.1]}}}, "fastest_reaction_by_r²SCAN+rVV10_at_400_C": {"equation": "OH* + aniline → NHPh* + H₂O", "sort": "condensation of its N–H with the face's O–H group", "lengths_at_its_top_Å": {"N–H, parting": 1.44, "H–O, forming": 1.11, "Hf–N, forming": 2.28}, "reaction_energy_with_the_by_product_in_the_gas_eV": {"r²SCAN+rVV10": 0.28, "rev-vdW-DF2": 0.39, "optB88-vdW": 0.29, "HSE06-D3(BJ)": 0.1, "ωB97M-V": 0.25, "spread": "0.29 eV (104%)"}, "desorption_barrier_of_the_by_product_eV": {"r²SCAN+rVV10": 0.63, "rev-vdW-DF2": 0.58, "optB88-vdW": 0.65, "HSE06-D3(BJ)": 0.58, "ωB97M-V": 0.6, "spread": "0.07 eV (11%)"}, "vibrations": "calculated", "log10_prefactor_per_second_at_400_C": 13.3}, "other_reactions": [{"equation": "aniline → aniline*, which only swaps a proton with the face", "doubts": ["Some of these results are doubtful; see the notes after them."], "r²SCAN+rVV10": {"reaction_energy_eV": -1.37}, "notes_on_the_results": {"doubts": ["At 400 °C its product mostly falls back.", "Its saddle is very loose, or another motion's.", "Bonds other than its own changed too, and the energies include that.", "Its product is the whole molecule again, so its energy is no scission's, and its rate is only that of the swap."]}}]}}, "inhibitor_layers": {"WC(0001)": {"form": "a layer of C₆H₆N from aniline, held by C–W and N–W bonds (aniline → C₆H₆N* + ½ H₂)", "doubts": ["Some of these results are doubtful; see the notes after them."], "molecules_in_the_cell": 3, "molecules_per_nm2": 3.4, "height_Å": 4.4, "bonds_to_the_face": {"N–W": {"for_each_molecule": 0.7, "mean_Å": 2.32}, "C–W": {"for_each_molecule": 6.7, "mean_Å": 2.35}}, "share_of_the_face_hidden_from_above": 0.97, "widest_opening_from_above_Å": 0.6, "widest_opening_with_one_missing_Å": 3.8, "energy_of_adding_the_first_eV": {"r²SCAN+rVV10": -2.32, "rev-vdW-DF2": -2.15, "optB88-vdW": -1.93, "spread": "0.39 eV (17%)"}, "notes_on_the_results": {"doubts": ["By r²SCAN+rVV10's rates aniline → C₆H₆N* + ½ H₂ (by scission of its N–H bond) is likelier than this form, but left much more of the face open in the potential's search."]}}, "HfO₂": {"form": "a layer of C₆H₆N from aniline, held by N–Hf bonds, in place of some of the face's OH (aniline + OH* → C₆H₆N* + H₂O)", "molecules_in_the_cell": 5, "molecules_per_nm2": 4.2, "height_Å": 4.2, "bonds_to_the_face": {"N–Hf": {"for_each_molecule": 1.6, "mean_Å": 2.26}}, "share_of_the_face_hidden_from_above": 0.95, "widest_opening_from_above_Å": 1.2, "widest_opening_with_one_missing_Å": 2.3, "face's_protons_left_in_the_cell": {"O–H": 3}, "energy_of_adding_the_first_eV": {"r²SCAN+rVV10": 0.23, "rev-vdW-DF2": 0.34, "optB88-vdW": 0.24, "HSE06-D3(BJ)": 0.04, "ωB97M-V": 0.19, "spread": "0.30 eV (130%)"}, "loss_by_heat": {"equation": "C₆H₆N* + H* → aniline", "doubts": ["Some of these results are doubtful; see the notes after them."], "reaction_energy_with_the_by_product_in_the_gas_eV": {"r²SCAN+rVV10": 1.11, "rev-vdW-DF2": 0.84, "optB88-vdW": 1.06, "HSE06-D3(BJ)": 1.26, "ωB97M-V": 1.13, "spread": "0.42 eV (38%)"}, "vibrations": "calculated and estimated", "log10_rate_per_molecule_per_second": {"r²SCAN+rVV10": [4.8, 7.6, 9.0], "rev-vdW-DF2": [6.7, 8.4, 9.4], "optB88-vdW": [4.2, 7.2, 9.0], "HSE06-D3(BJ)": [3.6, 6.8, 8.6], "ωB97M-V": [3.7, 6.9, 8.7], "spread": [3.1, 1.6, 0.8]}, "notes_on_the_results": {"doubts": ["A stretch of its way has no located saddle, and a higher one may lie there.", "Its top has no imaginary vibration among the atoms that were moved, so it's very flat, or needs more of the face to move.", "The layer is crowded, in that its weakest molecule gains 0.5 eV less than a lone one in r²SCAN+rVV10. Any one molecule's loss can relieve that, so a fast loss may only thin the layer."]}}, "loss_by_H₂": {"equation": "C₆H₆N* + H₂ → aniline + H*", "doubts": ["Some of these results are doubtful; see the notes after them."], "reaction_energy_with_the_by_product_in_the_gas_eV": {"r²SCAN+rVV10": 1.56, "rev-vdW-DF2": 1.39, "optB88-vdW": 1.67, "HSE06-D3(BJ)": 1.59, "ωB97M-V": 1.56, "spread": "0.28 eV (18%)"}, "vibrations": "calculated", "log10_rate_per_molecule_per_second": {"r²SCAN+rVV10": [-6.9, -4.4, -3.0], "rev-vdW-DF2": [-6.7, -4.5, -3.0], "optB88-vdW": [-7.7, -4.7, -3.2], "HSE06-D3(BJ)": [-6.9, -4.2, -2.8], "ωB97M-V": [-7.1, -4.7, -3.2], "spread": [1.0, 0.5, 0.4]}, "notes_on_the_results": {"doubts": ["A path with a saddle 0.15 eV lower was passed over, for its poorer product or its other stages.", "The layer is crowded, in that its weakest molecule gains 0.5 eV less than a lone one in r²SCAN+rVV10. Any one molecule's loss can relieve that, so a fast loss may only thin the layer."]}}, "notes_on_the_results": {"doubts": ["At 200 °C, with the inhibitor at 100 Pa and what it gives off at 0.1 Pa, this layer's free energy is about 1.2 eV a cell above that of the clean face, by r²SCAN+rVV10 and a lone molecule's thermal terms. So it would fill only with more of the inhibitor, or less of that gas."]}}}, "precursor_on_a_full_layer": {"HfO₂": {"note": "These take the layer as given, though r²SCAN+rVV10 doesn't show it to stay at 250 or 400 or 550 °C.", "cell": "1.19 nm², with 160 atoms in the slab and its layer, 1×1 k-points and a cutoff of 540 eV", "doubts": ["Some of these results are doubtful; see the notes after them."], "not_searched": ["The clean face's reaction O–H* + MoO₂Cl₂ → O–MoOCl₂(OH)* wasn't searched here."], "whole_molecule": {"held_by": "hydrogen bonding of its O to an inhibitor's H", "shortest_distances_Å": {"its O to an inhibitor's H": 2.2}, "height_of_its_Mo_above_the_undisturbed_layer's_highest_heavy_atom_Å": -0.7, "bader_charge_of_the_bound_molecule_e": -0.09, "binding_energy_eV": {"r²SCAN+rVV10": -0.51, "rev-vdW-DF2": -0.35, "optB88-vdW": -0.58, "HSE06-D3(BJ)": -0.58, "spread": "0.23 eV (45%)"}, "vibrations": "estimated", "desorption": {"log10_rate_constant_per_second": {"r²SCAN+rVV10": [12.8, "at once", "at once"], "rev-vdW-DF2": ["at once", "at once", "at once"], "optB88-vdW": [12.2, "at once", "at once"], "HSE06-D3(BJ)": [12.2, "at once", "at once"]}}}, "fastest_reaction_by_r²SCAN+rVV10_at_400_C": {"doubts": ["Some of these results are doubtful; see the notes after them."], "sort": "exchange of its Cl with the face's O–H", "lengths_at_its_top_Å": {"O–H, parting": 1.41, "H–Cl, forming": 1.42, "Mo–O, forming": 1.82}, "reaction_energy_with_the_by_product_in_the_gas_eV": {"r²SCAN+rVV10": 0.06, "rev-vdW-DF2": 0.25, "optB88-vdW": 0.05, "HSE06-D3(BJ)": 0.14, "spread": "0.20 eV"}, "vibrations": "calculated and from the clean face and estimated", "log10_prefactor_per_second_at_400_C": 10.7, "notes_on_the_results": {"doubts": ["Its saddle wasn't followed down to the reactants and the products.", "In the learned potential its products didn't keep the equation's bonds while they lay together on the surface, so only their energy apart is given.", "Other bonds changed too, or an inhibitor was pushed up, and the energies include that."]}}, "other_reactions": [{"doubts": ["Some of these results are doubtful; see the notes after them."], "notes_on_the_results": {"doubts": ["At 400 °C its product mostly falls back.", "Its saddle wasn't followed down to the reactants and the products."]}}, {"doubts": ["Some of these results are doubtful; see the notes after them."], "r²SCAN+rVV10": {"reaction_energy_with_the_by_product_in_the_gas_eV": -0.16}, "notes_on_the_results": {"doubts": ["Its saddle wasn't followed down to the reactants and the products.", "Its saddle is so flat that the precursor's and the reacting atoms' vibrations show no unstable mode, so it may be only a shoulder.", "Other bonds changed too, or an inhibitor was pushed up, and the energies include that."]}}], "notes_on_the_results": {"doubts": ["D3's coefficients for Mo switch near these structures, by a step of about 0.15 eV for each such atom, so HSE06-D3(BJ)'s values are less sure."]}}}, "precursor_on_a_layer_with_one_molecule_missing": {"WC(0001)": {"cell": "0.88 nm², with 110 atoms in the slab and its layer, 2×2 k-points and a cutoff of 540 eV", "not_searched": ["No further reaction was searched, since in the learned potential the precursor reacts freely with the face itself."], "whole_molecule": {"held_by": "bonding of its O to the face's W, bonding of its Cl to the face's W and hydrogen bonding of its O to an inhibitor's H", "shortest_distances_Å": {"its Cl to the face's W": 2.54, "its O to the face's W": 2.08}, "bader_charge_of_the_bound_molecule_e": -1.61, "binding_energy_eV": {"r²SCAN+rVV10": -4.68, "rev-vdW-DF2": -4.37, "optB88-vdW": -4.38, "spread": "0.31 eV (7%)"}, "vibrations": "estimated", "desorption": {"log10_prefactor_per_second_at_400_C": 18.4, "log10_rate_constant_per_second": {"r²SCAN+rVV10": [-25.5, -15.7, -9.5], "rev-vdW-DF2": [-22.5, -13.3, -7.6], "optB88-vdW": [-22.5, -13.4, -7.6], "spread": [3.0, 2.4]}}}, "fastest_reaction_by_r²SCAN+rVV10_at_400_C": {"equation": "MoO₂Cl₂ → MoO₂Cl* + Cl*", "doubts": ["Some of these results are doubtful; see the notes after them."], "sort": "scission of its Mo–Cl bond", "reaction_energy_eV": {"r²SCAN+rVV10": -5.03, "rev-vdW-DF2": -4.78, "optB88-vdW": -4.91, "spread": "0.25 eV (5%)"}, "vibrations": "from the clean face and estimated", "notes_on_the_results": {"doubts": ["No barrier was found on the path to its product, so its rate is an upper limit.", "That nothing hinders its way from the gas is the learned potential's finding alone."]}}, "other_reactions": [{"equation": "MoO₂Cl₂ → its products* (Mo–Cl parted)", "doubts": ["Some of these results are doubtful; see the notes after them."], "r²SCAN+rVV10": {"reaction_energy_eV": -5.03}, "notes_on_the_results": {"doubts": ["No barrier was found.", "That nothing hinders its way from the gas is the learned potential's finding alone."]}}]}, "HfO₂": {"note": "These take the layer as given, though r²SCAN+rVV10 doesn't show it to stay at 250 or 400 or 550 °C.", "cell": "1.19 nm², with 149 atoms in the slab and its layer, 1×1 k-points and a cutoff of 540 eV", "doubts": ["Some of these results are doubtful; see the notes after them."], "not_searched": ["The clean face's reaction O–H* + MoO₂Cl₂ → O–MoOCl₂(OH)* wasn't searched here.", "The products of scission of its Mo–Cl bond were only the bound precursor, with a bridging ligand."], "whole_molecule": {"held_by": "bonding of its Mo to the face's O, bonding of its O to the face's Hf and bonding of its Cl to the face's Hf", "shortest_distances_Å": {"its Mo to the face's O": 2.04, "its O to the face's Hf": 2.38}, "height_of_its_Mo_above_the_undisturbed_layer's_highest_heavy_atom_Å": -4.0, "bader_charge_of_the_bound_molecule_e": -0.22, "binding_energy_eV": {"r²SCAN+rVV10": -1.29, "rev-vdW-DF2": -0.87, "optB88-vdW": -1.14, "HSE06-D3(BJ)": -1.29, "spread": "0.42 eV (33%)"}, "vibrations": "estimated", "desorption": {"log10_prefactor_per_second_at_400_C": 18.3, "log10_rate_constant_per_second": {"r²SCAN+rVV10": [6.0, 8.7, 10.5], "rev-vdW-DF2": [10.0, 11.9, 13.0], "optB88-vdW": [7.4, 9.8, 11.4], "HSE06-D3(BJ)": [6.0, 8.8, 10.5], "spread": [4.0, 3.2, 2.5]}}}, "fastest_reaction_by_r²SCAN+rVV10_at_400_C": {"doubts": ["Some of these results are doubtful; see the notes after them."], "sort": "exchange of its Cl with the face's O–H", "lengths_at_its_top_Å": {"O–H, parting": 1.4, "H–Cl, forming": 1.44, "Mo–O, forming": 1.89}, "reaction_energy_with_the_by_product_in_the_gas_eV": {"r²SCAN+rVV10": -0.41, "rev-vdW-DF2": -0.22, "optB88-vdW": -0.4, "HSE06-D3(BJ)": -0.64, "spread": "0.42 eV (102%)"}, "vibrations": "calculated and from the clean face and estimated", "log10_prefactor_per_second_at_400_C": 13.2, "notes_on_the_results": {"doubts": ["Its own way in had a hump, which isn't counted, since in the learned potential another pose gets to the face more easily. No path between the two was searched.", "In DFT its products didn't keep the equation's bonds while they lay together on the surface, so only their energy apart is given.", "Other bonds changed too, or an inhibitor was pushed up, and the energies include that."]}}, "notes_on_the_results": {"doubts": ["Other bonds changed too, or an inhibitor was pushed up, and the energies include that.", "D3's coefficients for Mo switch near these structures, by a step of about 0.14 eV for each such atom, so HSE06-D3(BJ)'s values are less sure."]}}}, "comparison": {"about": "These are calculated steps on ideal slabs, and no forecast of whether or where a film grows, even where the methods agree. A rule that we built on such steps called 22 of 50 published cases of selective deposition rightly (44%), where always saying “no selectivity” gets 25. What follows comes from the same states as the rates above. The precursor's uptake is how often an empty site gains it for at least a second. Where the bound molecule stays that long, every collision is assumed to count, less any that a calculated saddle before that state turns back. Otherwise it's the collisions times the chance of its likeliest reaction that leaves its central atom there. It has a range where a product can fall back or carry that atom off, or where the whole molecule, if it ignored its neighbours, would fill most sites but leaves within a second, as the further step that uses that state up takes a second or no time. Where r²SCAN+rVV10 has a by-product leave within that second, its calculated exit is the further step, and gives no range. By our own criterion the inhibitor stays where a lone molecule takes the layer's form within 100 s at 100 Pa, and then can't return to the gas within a second. A form that loses an H to a metal, or an acidic one to a bare metallic nitride's N or a metal's adsorbed O (whose hop to the metal is assumed), stays instead unless it's over 0.2 eV uphill in free energy, with that H adsorbed or gone as H₂ at 0.1 Pa, and always where we lack the H's energy. The layer is then taken to be complete, unless heat removes one of its molecules, or takes one over the top of a scission on a metal (other than a β hydrogen's), within a second, which may only thin it, and the precursor then has no rate. Nor has it where a form that wouldn't last crosses such a top, or loses one of two fragments other than H, sooner than it returns to the gas. Otherwise, where no form stays the surface is taken to be clean, though a few molecules may still break there, and where only another form does, whose layer wasn't calculated, the precursor has no rate. A layer is full by our own cut-off on what a further molecule gains, and a missing molecule's site is as it was before the inhibitor came. Further bonds, cross-links and reactions of a molecule's leftover ligands are left out, and only a few sorts of loss were searched. A form that has given off a by-product is assumed not to return, though on a hydroxylated oxide it might, by taking a neighbouring OH's proton.", "the_inhibitor's_fate": {"WC(0001)": {"note": "These leave out its decomposition, which has no calculated rate.", "r²SCAN+rVV10": ["stays unless it decomposes", "stays but may not fill its layer", "stays but may not fill its layer"], "rev-vdW-DF2": ["stays but may not fill its layer", "stays but may not fill its layer", "stays but may not fill its layer"], "optB88-vdW": ["stays but may not fill its layer", "stays but may not fill its layer", "stays but may not fill its layer"]}, "HfO₂": {"r²SCAN+rVV10": ["thins or decomposes", "thins or decomposes", "thins or decomposes"], "rev-vdW-DF2": ["thins or decomposes", "thins or decomposes", "thins or decomposes"], "optB88-vdW": ["thins or decomposes", "thins or decomposes", "thins or decomposes"], "HSE06-D3(BJ)": ["thins or decomposes", "thins or decomposes", "thins or decomposes"], "ωB97M-V": ["thins or decomposes", "thins or decomposes", "thins or decomposes"]}}, "log10_of_the_precursor's_uptake_on_WC(0001)_over_that_on_HfO₂": {"without the inhibitor": {"r²SCAN+rVV10": [0.0, 0.0, 0.0], "rev-vdW-DF2": [0.0, 0.0, 0.1], "optB88-vdW": [0.0, 0.0, 0.0], "spread": [0.0, 0.0, 0.1]}}, "at_400_C": {"the inhibitor": "By r²SCAN+rVV10, on WC(0001) the inhibitor stays but may not fill its layer, and on HfO₂ it thins or decomposes. On WC(0001) the layer's form comes from scission of one of its C–H bonds, but a lone molecule mostly reacts by scission of its N–H bond, from which no way to that form was calculated. On WC(0001) the full layer's free energy is up to 0.3 eV a cell above that of 2 of its 3 molecules, with its by-product at 0.1 Pa, so it may not fill. On WC(0001) no rate is given for the layer's loss by heat or H₂. On HfO₂ heat removes a better-held molecule of the layer in very roughly 10^-8 s (C₆H₆N* + H* → aniline, +1.1 eV). What that leaves can differ from the calculated gap.", "without the inhibitor": "By r²SCAN+rVV10, on WC(0001) the precursor binds by 4.4 eV and stays, and is assumed to be taken up at every collision, which is an upper limit, as any barrier on its way in is left out. On WC(0001) its bound state already has a bond far longer than in the gas, and so is partly reacted. On HfO₂ the precursor is taken up by reacting (O–H* + MoO₂Cl₂ → O–MoO₂Cl* + HCl), at very roughly 10^4 s⁻¹. On HfO₂ the top is approximate, so the rate is rough. Its calculated uptake is within tenfold on the two by all 3 methods. It's over 1 s⁻¹ on both by all 3 methods."}}}